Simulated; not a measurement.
{"case": "Ge in place of Si at the interface of TiN(111) on Si(111)", "method": "The results below are calculated by density functional theory, and not measured. Each follows the name of its functional. The learned potential PET-MAD relaxed 178 starting structures. From its lowest, r²SCAN in our DFT code (PAW, 500 eV, Gaussian smearing of 0.1 eV) relaxed 12 to 0.02 eV/Å on a shifted 3×3 k-mesh, and gave the listed sites' values on 6×6. The slab has a dipole correction. Its two ends are held, at the distance that PET-MAD's relaxation or else the clean cell gave, unless r²SCAN's stress across it was over 0.3 GPa and so reset that. HSE06, also in our DFT code, ran on the whole cell at r²SCAN's structures. Its value is its difference from r²SCAN on 4×4, added to r²SCAN's. Taking that on 3×3 instead moves the energies and shifts that are given by up to 0.01 eV. For 3 of HSE06's sites our DFT code warned that a state with a gap or unpaired electrons might lie lower, which wasn't pursued. Band edges are the bulk crystal's in the same functional, placed in the cell by the potential at its atoms. For the lower density, only each region's lowest site, and any undistorted rival of a distorted one, were relaxed again by r²SCAN in a wider cell, with spin where they had it and values on 3×3. The meshes leave a change of under about 0.03 eV between the densities unresolved. A site has spin only where a moment is given. Nothing has spin–orbit coupling.", "check_against_measurements": "This method failed its check against measurements: r²SCAN missed 14 segregation and partition energies at silicides and germanides by 0.46 eV (root mean square), against 0.28 eV for guessing zero, though nearly all of those rest on one study each and about half weren't at equilibrium. Its shifts at the lowest site missed 22 measured changes in the effective barrier, mostly at unknown densities of dopant, by 0.26 eV, against 0.29 eV for guessing no change, and had the right sign for only 11 of the 15 that were 0.1 eV or more. No measurement tested the segregation energy from the semiconductor's interior, which site is lowest, the barriers themselves, or any value in HSE06 or at the lower density.", "numerical_checks": "In 24 cases at contacts, r²SCAN single points in VASP came within 0.08 eV of our DFT code's for one segregation energy each and any shift, and a finer k-mesh moved those by up to 0.04 eV. A longer search found no lower site for that energy but for a form of Se in Si that only a dense sheet can take. A slab thinner by a fifth moved four dopants' energies at one contact by up to 0.07 eV from the semiconductor's interior and 0.13 eV from the metal's.", "limits": "This is one ordered interface at 0 K, with one dopant atom in each cell. It has no steps, dislocations, vacancies, clusters or second phases, which can dominate a real sample, and nothing tests whether so much of the dopant would dissolve.", "interface": "Calculated figures here are r²SCAN's, unless another method is named. TiN (rock salt, space group Fm-3m, with a = 4.23 Å before straining) is laid with its (111) face on Si(111), and its [−1 1 0] direction along the semiconductor's [2 1 −3]. The semiconductor has r²SCAN's own lattice, and the contact is strained to fit it, by −2.8% both along that direction and across it. That leaves it under a mean compression of 12.0 GPa, which a relaxed film lacks. That stress raises a dopant's energy inside the contact by about 0.38 eV for each 5 Å³ that it adds, and does the opposite for one that shrinks the crystal. This orientation was picked because it fits a small cell, and needn't be the one in which a real film grows. The Si ends in a plane of 4 Si. The next plane has 7 Ti, and the one over it 7 N. The bonds from the semiconductor to the contact, up to 1.2 times the sum of the covalent radii, are 19 Si–Ti of 2.48 to 3.10 Å. The slab has 29 Å of the semiconductor under 16 Å of the contact. The contact's far face is held on the strained crystal's sites, and is bare. Hydrogen closes every bond of the semiconductor's far face. The learned potential PET-MAD searched over where the contact begins and how the two lie, and r²SCAN relaxed 2 of its lowest structures. The lowest of those was taken, with chemical potentials in the middle of their range. Short anneals with that potential then found no lower arrangement of the same atoms, and in r²SCAN another is only 0.12 eV higher. The search may have missed a lower structure, and kept only abrupt ones, so any mixing or further reaction of the two crystals is left out. The structure wasn't compared with a measured one.", "definitions": "The segregation energy is that of the cell with Ge on the lowest site found at the interface, less that with it on the lowest found in one side's interior, both in place of Si. It is negative where the dopant prefers the interface, which reaches from about 4.6 Å under the boundary to 4.1 Å over it. The boundary is the height at which Si, below, meets TiN. The energies in sites count from that lowest site at the interface. Every cell is neutral and has one dopant, so in an interior too the dopants form a sheet. Its carriers can pass to the other side, 1 to 2 nm away, so that reference isn't a bulk crystal's at a set Fermi level. The shift is the doped cell's barrier for electrons less the clean cell's, from the electrostatic potential at the deep atoms of each side, so that it includes any band bending in the first 1 to 2 nm. The barrier for holes changes by as much the other way. A barrier lies between the Fermi level and a band edge of bulk Si, and is negative where the Fermi level is in that band. Ge was also tried as an interstitial, with DFT only where the potential put that near the lowest. Sites that replace different atoms are compared at the chemical potentials that the crystals Si and TiN set. It wasn't tried in place of Ti or N, where it may lie lower.", "dopant_density_in_1e14_per_cm2": 1.95, "segregation_energy_eV": {"from the interior of Si": {"r2SCAN": -0.03, "HSE06": -0.03}}, "electron_barrier_shift_eV": {"r2SCAN": -0.01, "HSE06": -0.01}, "lowest_site_at_the_interface": {"relaxed_in": "r2SCAN", "place": "the third atomic layer of Si", "sort": "in place of Si", "height_over_the_boundary_A": -3.8, "neighbours": "4 Si at 2.39 to 2.50 Å", "replaces_atom": 70}, "barriers_eV": {"r2SCAN": {"clean": {"for electrons": 0.13, "for holes": 0.65}, "doped": {"for electrons": 0.12, "for holes": 0.66}}, "HSE06": {"clean": {"for electrons": 0.26, "for holes": 0.89}, "doped": {"for electrons": 0.25, "for holes": 0.9}}}, "at_a_lower_density_in_r2SCAN": {"dopant_density_in_1e14_per_cm2": 0.65, "segregation_energy_eV": {"from the interior of Si": -0.03}, "electron_barrier_shift_eV": 0.0, "neighbours_at_the_interface": "4 Si at 2.39 to 2.50 Å"}, "sites": [{"relaxed_in": "r2SCAN", "place": "the interior of Si", "sort": "in place of Si", "height_over_the_boundary_A": -14.1, "neighbours": "4 Si at 2.39 to 2.40 Å", "replaces_atom": 36, "counts_as_the_interface": false, "energy_eV": {"r2SCAN": 0.03, "HSE06": 0.03}}, {"relaxed_in": "r2SCAN", "place": "the sixth atomic layer of Si", "sort": "in place of Si", "height_over_the_boundary_A": -7.8, "neighbours": "4 Si at 2.39 to 2.41 Å", "replaces_atom": 40, "counts_as_the_interface": false, "energy_eV": {"r2SCAN": 0.01}}, {"relaxed_in": "r2SCAN", "place": "the third atomic layer of Si", "sort": "in place of Si", "height_over_the_boundary_A": -4.4, "neighbours": "4 Si at 2.29 to 2.36 Å", "replaces_atom": 74, "counts_as_the_interface": true, "energy_eV": {"r2SCAN": 0.11, "HSE06": 0.13}, "electron_barrier_shift_eV": {"r2SCAN": -0.01, "HSE06": -0.01}}, {"relaxed_in": "r2SCAN", "place": "the third atomic layer of Si", "sort": "in place of Si", "height_over_the_boundary_A": -3.8, "neighbours": "4 Si at 2.39 to 2.50 Å", "replaces_atom": 70, "counts_as_the_interface": true, "energy_eV": {"r2SCAN": 0.0, "HSE06": 0.0}, "electron_barrier_shift_eV": {"r2SCAN": -0.01, "HSE06": -0.01}}, {"relaxed_in": "r2SCAN", "place": "the first atomic layer of Si", "sort": "in place of Si", "height_over_the_boundary_A": -1.2, "neighbours": "3 Si at 2.34 Å and 3 Ti at 2.73 Å", "replaces_atom": 72, "counts_as_the_interface": true, "energy_eV": {"r2SCAN": 0.17}, "electron_barrier_shift_eV": {"r2SCAN": 0.01}}, {"relaxed_in": "r2SCAN", "place": "the first atomic layer of Si", "sort": "in place of Si", "height_over_the_boundary_A": -1.0, "neighbours": "3 Si at 2.30 to 2.51 Å and 3 Ti at 2.52 to 2.82 Å", "replaces_atom": 76, "counts_as_the_interface": true, "energy_eV": {"r2SCAN": 0.14}, "electron_barrier_shift_eV": {"r2SCAN": 0.0}}], "change_in_an_electrons_potential_energy": {"about": "In r²SCAN, with the dopant on that lowest site: the median over the other atoms in slices of 4 Å, against the deep atoms of Si.", "height_over_the_boundary_A": [-29, -26, -22, -18, -14, -11, -6, -2, 2, 6, 10, 13, 17], "eV": [0.0, 0.0, 0.0, 0.0, 0.0, 0.0, 0.0, 0.01, 0.01, 0.01, 0.01, 0.01, 0.01]}, "structures": {"about": "Cartesian positions in Å, both relaxed in r²SCAN. The doped one has the lowest site at the interface, and began from PET-MAD's relaxed structure. Atoms count from 1.", "cell": [[7.6993, 0.0, 0.0], [-3.8496, 6.6678, 0.0], [0.0, 0.0, 61.5671]], "boundary_z": 37.8, "held_atoms": [1, 2, 8, 9, 15, 16, 22, 23, 29, 30, 31, 32, 139, 140, 146, 147, 153, 154, 160, 161, 167, 168, 174, 175, 181, 182], "clean": ["Si -1.911 3.330 7.996", "Si 0.014 4.441 8.755", "Si 0.014 4.441 11.110", "Si 1.939 5.553 11.898", "Si 1.939 5.553 14.255", "Si -3.836 6.665 15.040", "Si -3.835 6.665 17.398", "Si -3.836 6.663 7.995", "Si 1.939 1.107 8.754", "Si 1.939 1.107 11.108", "Si 3.863 2.219 11.896", "Si 3.863 2.219 14.253", "Si -1.911 3.331 15.036", "Si -1.911 3.331 17.392", "Si 1.939 3.330 7.995", "Si 3.864 4.441 8.755", "Si 3.864 4.441 11.110", "Si -1.911 5.553 11.896", "Si -1.911 5.554 14.253", "Si 0.013 6.665 15.040", "Si 0.014 6.666 17.398", "Si 0.014 6.663 7.995", "Si 5.788 1.107 8.755", "Si 5.789 1.107 11.110", "Si 0.014 2.219 11.896", "Si 0.015 2.219 14.253", "Si 1.938 3.331 15.040", "Si 1.939 3.331 17.398", "H -1.911 3.330 6.501", "H -3.837 6.663 6.500", "H 1.939 3.331 6.500", "H 0.015 6.663 6.500", "Si 1.938 1.109 18.187", "Si 1.938 1.109 20.546", "Si 3.864 2.221 21.331", "Si 3.865 2.220 23.691", "Si -1.912 3.333 24.484", "Si -1.912 3.333 26.846", "Si 0.015 4.439 27.637", "Si 0.018 4.433 30.005", "Si 1.936 5.556 30.793", "Si 0.012 4.442 18.182", "Si 0.011 4.442 20.539", "Si 1.938 5.555 21.312", "Si 1.939 5.555 23.663", "Si -3.846 6.663 24.465", "Si 3.848 6.663 26.821", "Si 1.938 1.111 27.540", "Si 1.938 1.110 29.868", "Si 3.809 2.211 30.743", "Si 5.788 1.111 18.182", "Si 5.789 1.112 20.539", "Si 0.013 2.222 21.331", "Si 0.013 2.223 23.691", "Si 1.939 3.342 24.465", "Si 1.942 3.348 26.821", "Si 3.865 4.449 27.636", "Si 3.868 4.456 30.005", "Si -1.897 5.608 30.743", "Si 3.865 4.442 18.182", "Si 3.866 4.441 20.538", "Si -1.912 5.554 21.331", "Si -1.913 5.553 23.691", "Si 0.021 6.660 24.465", "Si 0.024 6.655 26.821", "Si 5.781 1.110 27.636", "Si 5.774 1.110 30.004", "Si 0.049 2.180 30.742", "Si 1.937 5.555 33.165", "Si 3.858 6.610 34.021", "Si 3.922 6.461 36.449", "Si 1.936 1.115 36.683", "Si 3.773 2.203 33.105", "Si -1.910 3.332 33.421", "Si -1.905 3.336 35.663", "Si -0.394 4.580 36.804", "Si -1.881 5.643 33.105", "Si 3.912 0.023 34.022", "Si 4.013 0.159 36.452", "Si 6.113 1.404 36.805", "Si 0.076 2.149 33.105", "Si 1.893 3.363 34.018", "Si 1.743 3.393 36.445", "Si 3.962 4.020 36.806", "Ti 3.605 5.262 38.921", "N 2.519 3.963 40.047", "Ti -3.011 6.507 41.249", "N 3.597 5.233 42.515", "Ti 1.944 1.108 43.772", "Ti -1.311 6.214 38.778", "N -2.448 4.926 40.009", "Ti 3.592 0.783 41.248", "N -1.355 6.189 42.514", "Ti 4.693 2.064 43.785", "Ti 0.290 1.373 38.782", "N 6.882 0.182 40.045", "Ti 1.399 2.698 41.246", "N 0.291 1.425 42.514", "Ti 2.498 3.967 43.786", "Ti -1.909 3.331 38.760", "N 4.681 2.066 40.009", "Ti -0.823 4.609 41.248", "N -1.908 3.332 42.514", "Ti 0.297 5.865 43.787", "Ti 5.212 0.473 38.919", "N 0.276 5.850 40.044", "Ti 6.361 1.752 41.253", "N 5.241 0.480 42.514", "Ti -0.258 3.012 43.783", "Ti 2.996 2.408 38.779", "N 1.943 1.107 40.035", "Ti 4.143 3.628 41.252", "N 3.041 2.379 42.513", "Ti -2.451 4.917 43.781", "Ti 0.857 4.257 38.918", "N -0.256 3.001 40.008", "Ti 1.945 5.551 41.268", "N 0.836 4.280 42.513", "Ti 6.890 0.153 43.786", "N -3.008 6.507 45.005", "Ti 3.041 2.379 46.240", "N 3.590 0.790 45.004", "Ti -1.909 3.332 46.237", "N 1.393 2.694 45.005", "Ti 3.591 5.236 46.234", "N -0.808 4.598 45.009", "Ti 5.241 0.476 46.236", "N 6.342 1.742 45.008", "Ti 0.841 4.287 46.236", "N 4.143 3.649 45.008", "Ti -1.358 6.190 46.237", "N 1.942 5.553 45.011", "Ti 0.294 1.428 46.236", "N 1.941 1.106 47.491", "Ti 4.136 3.645 48.747", "N 3.040 2.377 49.983", "Ti -2.461 4.918 51.227", "N 4.139 3.647 52.426", "Ti -1.360 6.188 53.822", "N -2.460 4.918 55.067", "N 4.692 2.060 47.491", "Ti -0.814 4.600 48.747", "N -1.909 3.329 49.983", "Ti 0.290 5.870 51.227", "N -0.810 4.600 52.426", "Ti 5.239 0.473 53.822", "N 0.289 5.871 55.067", "N 2.490 3.965 47.490", "Ti -3.014 6.505 48.748", "N 3.591 5.235 49.983", "Ti 1.939 1.107 51.224", "N -3.009 6.504 52.427", "Ti 3.039 2.378 53.822", "N 1.939 1.108 55.067", "N 0.291 5.869 47.490", "Ti 6.335 1.739 48.748", "N 5.238 0.473 49.984", "Ti -0.258 3.011 51.227", "N 6.339 1.743 52.427", "Ti 0.839 4.283 53.822", "N -0.261 3.013 55.067", "N -0.259 3.012 47.489", "Ti 1.936 5.551 48.750", "N 0.839 4.281 49.984", "Ti 6.890 0.154 51.225", "N 1.940 5.552 52.426", "Ti 0.289 1.425 53.822", "N 6.889 0.155 55.067", "N -2.460 4.917 47.491", "Ti 3.586 0.788 48.744", "N -1.360 6.186 49.983", "Ti 4.690 2.057 51.226", "N 3.590 0.790 52.428", "Ti -1.910 3.331 53.822", "N 4.689 2.060 55.067", "N 6.892 0.153 47.489", "Ti 1.386 2.692 48.747", "N 0.289 1.426 49.983", "Ti 2.491 3.966 51.227", "N 1.390 2.695 52.426", "Ti 3.589 5.236 53.822", "N 2.489 3.965 55.067"], "doped": ["Si -1.911 3.330 7.954", "Si 0.014 4.441 8.713", "Si 0.014 4.442 11.069", "Si 1.939 5.553 11.858", "Si 1.939 5.554 14.217", "Si -3.835 6.665 15.003", "Si -3.835 6.666 17.362", "Si -3.836 6.663 7.953", "Si 1.939 1.107 8.711", "Si 1.939 1.108 11.067", "Si 3.863 2.219 11.857", "Si 3.863 2.220 14.215", "Si -1.911 3.331 15.000", "Si -1.910 3.332 17.357", "Si 1.939 3.330 7.953", "Si 3.864 4.441 8.713", "Si 3.864 4.442 11.069", "Si -1.911 5.554 11.857", "Si -1.910 5.554 14.215", "Si 0.014 6.666 15.004", "Si 0.014 6.666 17.363", "Si 0.014 6.663 7.953", "Si 5.788 1.107 8.713", "Si 5.789 1.108 11.069", "Si 0.014 2.219 11.857", "Si 0.015 2.220 14.215", "Si 1.939 3.331 15.004", "Si 1.939 3.331 17.363", "H -1.911 3.330 6.459", "H -3.837 6.663 6.458", "H 1.939 3.331 6.458", "H 0.015 6.663 6.458", "Si 1.939 1.109 18.152", "Si 1.939 1.110 20.512", "Si 3.865 2.222 21.297", "Si 3.865 2.222 23.657", "Si -1.912 3.334 24.451", "Si -1.913 3.335 26.813", "Si 0.015 4.442 27.598", "Si 0.018 4.438 29.963", "Si 1.932 5.559 30.759", "Si 0.013 4.443 18.148", "Si 0.012 4.443 20.506", "Si 1.939 5.556 21.280", "Si 1.940 5.556 23.632", "Si -3.845 6.665 24.436", "Si 3.849 6.666 26.793", "Si 1.939 1.113 27.513", "Si 1.940 1.115 29.842", "Si 3.810 2.216 30.718", "Si 5.789 1.111 18.147", "Si 5.790 1.113 20.505", "Si 0.014 2.223 21.299", "Si 0.014 2.224 23.660", "Si 1.941 3.343 24.433", "Si 1.944 3.349 26.790", "Si 3.865 4.452 27.608", "Si 3.868 4.460 29.979", "Si -1.893 5.611 30.711", "Si 3.865 4.442 18.147", "Si 3.866 4.443 20.505", "Si -1.912 5.555 21.299", "Si -1.912 5.555 23.659", "Si 0.021 6.662 24.433", "Si 0.024 6.659 26.789", "Si 5.781 1.113 27.607", "Si 5.774 1.116 29.976", "Si 0.049 2.190 30.709", "Si 1.908 5.544 33.128", "Ge 3.855 6.610 34.002", "Si 3.934 6.475 36.495", "Si 1.949 1.131 36.690", "Si 3.773 2.210 33.081", "Si -1.909 3.335 33.411", "Si -1.902 3.343 35.656", "Si -0.386 4.579 36.801", "Si -1.856 5.634 33.071", "Si 3.912 0.030 34.001", "Si 4.017 0.155 36.434", "Si 6.109 1.414 36.808", "Si 0.076 2.176 33.068", "Si 1.890 3.366 33.995", "Si 1.752 3.404 36.425", "Si 3.967 4.029 36.808", "Ti 3.606 5.264 38.926", "N 2.518 3.964 40.052", "Ti -3.012 6.509 41.254", "N 3.597 5.235 42.518", "Ti 1.943 1.109 43.775", "Ti -1.312 6.218 38.778", "N -2.447 4.929 40.013", "Ti 3.593 0.784 41.250", "N -1.356 6.191 42.518", "Ti 4.693 2.065 43.789", "Ti 0.290 1.376 38.788", "N 6.881 0.184 40.051", "Ti 1.398 2.699 41.250", "N 0.290 1.427 42.517", "Ti 2.497 3.969 43.790", "Ti -1.908 3.332 38.764", "N 4.682 2.067 40.012", "Ti -0.823 4.611 41.252", "N -1.909 3.333 42.518", "Ti 0.296 5.867 43.790", "Ti 5.213 0.474 38.921", "N 0.276 5.851 40.046", "Ti 6.360 1.754 41.257", "N 5.240 0.482 42.518", "Ti -0.259 3.014 43.787", "Ti 2.999 2.412 38.787", "N 1.942 1.109 40.039", "Ti 4.142 3.630 41.256", "N 3.041 2.380 42.517", "Ti -2.452 4.919 43.785", "Ti 0.858 4.258 38.922", "N -0.257 3.004 40.012", "Ti 1.944 5.553 41.272", "N 0.835 4.282 42.517", "Ti 6.889 0.154 43.789", "N -3.008 6.508 45.009", "Ti 3.040 2.380 46.243", "N 3.590 0.792 45.008", "Ti -1.910 3.333 46.240", "N 1.393 2.696 45.008", "Ti 3.590 5.237 46.237", "N -0.809 4.600 45.012", "Ti 5.241 0.477 46.239", "N 6.342 1.744 45.011", "Ti 0.840 4.288 46.238", "N 4.143 3.650 45.011", "Ti -1.358 6.191 46.240", "N 1.941 5.555 45.014", "Ti 0.293 1.429 46.239", "N 1.941 1.107 47.493", "Ti 4.136 3.646 48.750", "N 3.039 2.378 49.986", "Ti -2.462 4.919 51.228", "N 4.139 3.647 52.428", "Ti -1.360 6.188 53.823", "N -2.460 4.918 55.067", "N 4.691 2.062 47.494", "Ti -0.814 4.601 48.749", "N -1.909 3.330 49.985", "Ti 0.290 5.871 51.228", "N -0.810 4.601 52.428", "Ti 5.239 0.473 53.823", "N 0.289 5.871 55.067", "N 2.489 3.966 47.493", "Ti -3.015 6.506 48.750", "N 3.590 5.236 49.985", "Ti 1.939 1.108 51.226", "N -3.009 6.504 52.428", "Ti 3.039 2.378 53.823", "N 1.939 1.108 55.067", "N 0.291 5.870 47.493", "Ti 6.335 1.740 48.751", "N 5.238 0.474 49.986", "Ti -0.259 3.012 51.228", "N 6.339 1.743 52.428", "Ti 0.839 4.283 53.823", "N -0.261 3.013 55.067", "N -0.260 3.013 47.492", "Ti 1.936 5.552 48.753", "N 0.839 4.281 49.986", "Ti 6.890 0.155 51.227", "N 1.939 5.552 52.428", "Ti 0.289 1.425 53.823", "N 6.889 0.155 55.067", "N -2.460 4.919 47.494", "Ti 3.586 0.789 48.747", "N -1.360 6.186 49.985", "Ti 4.689 2.058 51.227", "N 3.590 0.790 52.429", "Ti -1.910 3.331 53.823", "N 4.689 2.060 55.067", "N 6.891 0.154 47.492", "Ti 1.386 2.693 48.750", "N 0.288 1.426 49.985", "Ti 2.491 3.966 51.229", "N 1.390 2.695 52.428", "Ti 3.589 5.236 53.823", "N 2.489 3.965 55.067"]}, "run_times": ["r²SCAN relaxation in our DFT code, 13 runs (182 to 183 atoms): 202 to 416 s each on 16 vCPUs (AMD EPYC).", "search of the dopant's sites with the learned potential PET-MAD (182 atoms): 510 s on 16 vCPUs (AMD EPYC).", "r²SCAN single point in our DFT code, 20 runs (2 to 182 atoms): 3 to 729 s each on 16 vCPUs (AMD EPYC).", "HSE06 single point in our DFT code, 4 runs (182 atoms): 499 to 819 s each on 60 vCPUs (AMD EPYC, Intel Xeon).", "HSE06 single point in our DFT code, 4 runs (182 atoms): 432 to 509 s each on 32 vCPUs (AMD EPYC).", "r²SCAN relaxation in our DFT code, 2 runs (546 atoms): 868 to 995 s each on 32 vCPUs (AMD EPYC).", "run in our DFT code that needed a larger machine (546 atoms): 892 s on 32 vCPUs (AMD EPYC).", "r²SCAN relaxation in our DFT code (546 atoms): 679 s on 60 vCPUs (AMD EPYC).", "r²SCAN single point in our DFT code, 3 runs (546 atoms): 407 to 1,484 s each on 60 vCPUs (Intel Xeon).", "run in our DFT code that needed a larger machine, 2 runs (546 atoms): 1,185 to 1,711 s each on 60 vCPUs (AMD EPYC, Intel Xeon).", "r²SCAN band edges of a bulk crystal in our DFT code, 2 runs (2 atoms): 5 s each on 16 vCPUs (AMD EPYC).", "HSE06 band edges of a bulk crystal in our DFT code (2 atoms): 7 s on 16 vCPUs (AMD EPYC)."]}